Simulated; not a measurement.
{"formula": "CrMn2SnN", "space_group": "P4/mmm", "property": "electric field gradients and quadrupole couplings", "method": {"name": "r²SCAN", "program": "dft", "known_error": "In our tests on 74 crystals, none a known magnet or with a U, 83 quadrupole couplings lay typically 10% from the measured ones, but small ones can be far off, and in four salts with nearly degenerate d orbitals Fe's Mössbauer splittings were mostly 1.6 to 3 times too large."}, "notes": ["The gradients are for atoms at rest. Vzz is the tensor's principal value of largest size. A coupling is the size of eQVzz/h, for the isotope's tabulated quadrupole moment Q (Stone, IAEA, INDC(NDS)-0833, 2021).", "Spin–orbit coupling is left out, which can move the gradients at and beside Sn. In our tests it moved some heavy elements' by next to nothing, and Bi's in Bi₂Se₃ by over half.", "The gradients are those of the magnetic state, whose order, uneven filling of the orbitals or slight distortion can give a site a gradient or an asymmetry that the structure's symmetry forbids. Where it makes a site's atoms differ, the largest is given. An NQR line leaves out the hyperfine field of that order, which would split it.", "The remaining notes are on the crystal's structure and ground state.", "r²SCAN can give a metal moments that are too large, or that the real one lacks, and can choose the wrong order.", "r²SCAN's large moments on Mn made several metals' volumes over 5% too large in our tests."], "caution": "Some of these results are doubtful; see the notes after them.", "values": {"sites": {"Cr": {"Vzz_1e21_V_per_m2": -3.75, "asymmetry": 0.0, "isotope": "53Cr", "quadrupole_coupling_size_MHz": 13.6, "highest_NQR_line_MHz": 6.81}, "Mn": {"Vzz_1e21_V_per_m2": -6.15, "asymmetry": 0.35, "Vzz_axis": "at right angles to c (towards a neighbouring N)", "isotope": "55Mn", "quadrupole_coupling_size_MHz": 49.1, "highest_NQR_line_MHz": 14.4}, "Sn": {"Vzz_1e21_V_per_m2": -0.81, "asymmetry": 0.0}, "N": {"Vzz_1e21_V_per_m2": -1.05, "asymmetry": 0.0, "isotope": "14N", "quadrupole_coupling_size_MHz": 0.519, "highest_NQR_line_MHz": 0.39}}}, "structure": {"cell": {"a": 4.098, "c": 4.136}, "sites": [["Cr", "1a", 0, 0, 0], ["Mn", "2e", 0, 0.5, 0.5], ["Sn", "1c", 0.5, 0.5, 0], ["N", "1b", 0, 0, 0.5]], "relaxed_in": "r²SCAN", "starting_structure": "a calculated one from the Alexandria database"}, "ground_state": {"method": "r²SCAN", "program": "dft", "energy_above_hull_meV_per_atom": 52, "magnetic_order": "antiferromagnetic"}, "notes_on_the_results": {"notes": ["By Löwdin's projections, Mn's d orbitals hold 5.58 electrons, and dxy + dx²−y² − (dxz + dyz)/2 − dz² is +0.10, with z along the axis of Vzz. These counts move charge from anions to cations, so they compare only between sites with like neighbours, and to about 0.03 electron. A positive imbalance makes Vzz more positive, but uneven p orbitals, which aren't counted, often outweigh it.", "At Cr, Sn and N, a coarser mesh of k-points may change the gradient by up to a quarter, or by 0.04 × 10²¹ V/m² where it is small.", "The remaining notes are on the crystal's structure and ground state.", "In its magnetic order, a distortion shifts atoms by up to 0.07 Å, which is averaged out in the structure that is given."]}, "run_times": {"this_property": ["r²SCAN single point with electric field gradients, 2 runs (10 atoms, spin-polarised): 47 s (1,280 k-points) and 64 s (2,744 k-points) on 16 vCPUs (AMD EPYC).", "r²SCAN single point (10 atoms, 576 k-points, spin-polarised): 87 s on 4 vCPUs (Intel Xeon).", "Together these used 35 vCPU-minutes."]}}